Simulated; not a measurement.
{"formula": "Co3PdSb8", "space_group": "P2/m", "property": "electric field gradients and quadrupole couplings", "method": {"name": "r²SCAN", "program": "our DFT code", "known_error": "In our tests on 74 crystals, 83 quadrupole couplings of various elements lay typically 10% from the measured ones, and within 25% four times in five, though small ones can be far off."}, "notes": ["The gradients are for atoms at rest. Vzz is the tensor's principal value of largest size. A coupling is the size of eQVzz/h, for the isotope's tabulated quadrupole moment Q (Stone, IAEA, INDC(NDS)-0833, 2021). A site's number counts its element's sites in the structure's order.", "Spin–orbit coupling is left out, which can move the gradients at and beside Sb. In our tests it moved some heavy elements' by next to nothing, and Bi's in Bi₂Se₃ by over half.", "The gradient at Pd is what is left of large parts that cancel. In our repeats of gradients over 0.3 × 10²¹ V/m² that passed our other checks, our DFT code's and VASP's sizes differed by over a quarter at 3 of 36 sites of Pd and 12 of 55 of Pt.", "The remaining notes are on the crystal's structure and ground state.", "r²SCAN puts the magnetic metals Cr, Fe and Co too low in energy beside many of their compounds, so one that has been made can seem unstable, most of all where that element is among its competing phases."], "caution": "Some of these results are doubtful; see the notes after them.", "structure": {"cell": {"a": 5.487, "b": 3.579, "c": 12.853, "beta": 90.1}, "sites": [["Co", "1a", 0, 0, 0], ["Co", "2n", 0.4989, 0.5, 0.7541], ["Pd", "1c", 0, 0, 0.5], ["Sb", "2m", 0.2084, 0, 0.6906], ["Sb", "2m", 0.2111, 0, 0.1748], ["Sb", "2n", 0.2912, 0.5, 0.9311], ["Sb", "2n", 0.3138, 0.5, 0.4224]], "relaxed_in": "r²SCAN", "starting_structure": "a calculated one, made by putting other elements into a structure from the Materials Project or the Crystallography Open Database and relaxing it with the learned potential PET-OMat"}, "values": {"sites": {"Co1": {"Vzz_1e21_V_per_m2": -2.85, "asymmetry": 0.73, "isotope": "59Co", "quadrupole_coupling_size_MHz": 28.9, "highest_NQR_line_MHz": 5.84}, "Co2": {"Vzz_1e21_V_per_m2": -1.91, "asymmetry": 0.77, "isotope": "59Co", "quadrupole_coupling_size_MHz": 19.4, "highest_NQR_line_MHz": 3.88}, "Pd": {"Vzz_1e21_V_per_m2": 4.72, "asymmetry": 0.98, "isotope": "105Pd", "quadrupole_coupling_size_MHz": 75.4, "highest_NQR_line_MHz": 20.0}, "Sb1": {"Vzz_1e21_V_per_m2": -9.87, "asymmetry": 0.45, "Vzz_axis": "at 46° to its shortest bond (to Co)", "isotope": "121Sb", "quadrupole_coupling_size_MHz": 130, "highest_NQR_line_MHz": 37.5}, "Sb2": {"Vzz_1e21_V_per_m2": -19.6, "asymmetry": 0.34, "Vzz_axis": "towards a neighbouring Co", "isotope": "121Sb", "quadrupole_coupling_size_MHz": 257, "highest_NQR_line_MHz": 75.5}, "Sb3": {"Vzz_1e21_V_per_m2": -15.4, "asymmetry": 0.25, "Vzz_axis": "at 15° to its shortest bond (to Co)", "isotope": "121Sb", "quadrupole_coupling_size_MHz": 202, "highest_NQR_line_MHz": 59.9}, "Sb4": {"Vzz_1e21_V_per_m2": -19.7, "asymmetry": 0.37, "Vzz_axis": "towards a neighbouring Co", "isotope": "121Sb", "quadrupole_coupling_size_MHz": 258, "highest_NQR_line_MHz": 75.5}}}, "ground_state": {"method": "r²SCAN", "program": "our DFT code", "energy_above_hull_meV_per_atom": 31, "magnetic_order": "none"}, "notes_on_the_results": {"notes": ["By Löwdin's projections, Sb2's p orbital along the axis of Vzz holds 1.23 electrons, and the two across it 1.06 each on average; Sb3's p orbital along the axis of Vzz holds 1.20 electrons, and the two across it 1.06 each on average; Sb4's p orbital along the axis of Vzz holds 1.20 electrons, and the two across it 1.04 each on average. These counts move charge from anions to cations, so they compare only between sites with like neighbours, and to about 0.03 electron. In our tests an imbalance of under 0.2 electron followed the gradient poorly.", "At Co1, Co2 and Pd, a coarser mesh of k-points may change the gradient by up to a quarter, or by 0.04 × 10²¹ V/m² where it is small.", "Where the asymmetry is near 1, Vzz's sign and axis say little."]}, "run_times": {"this_property": ["Our DFT code, r²SCAN single point with electric field gradients, 2 runs (12 atoms): 18 s (336 k-points) and 29 s (720 k-points) on 16 vCPUs (AMD EPYC).", "Our DFT code, r²SCAN single point (12 atoms, 336 k-points): 21 s on 16 vCPUs (AMD EPYC).", "Together these used 18 vCPU-minutes."]}}